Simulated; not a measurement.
{"formula": "GaSi64", "space_group": "P-43m", "property": "surface energy and work function", "of": {"face": "(1 0 0)", "terminations": ["Si (out of 8 Si), with 8 Si at 1.32 Å, 8 Si at 2.67 Å, 8 Si at 4.02 Å, 8 Si at 5.38 Å, 8 Si at 6.73 Å and 8 Si at 8.10 Å beneath it as cut", "7 Si (out of 8 Si), with GaSi8 at 1.38 Å, 8 Si at 2.77 Å and 8 Si at 4.13 Å beneath it as cut"]}, "method": {"name": "r²SCAN on a slab", "program": "dft", "known_error": "In our r²SCAN tests, work functions were 0.2 eV too low on average and up to 0.7 (37 faces of 16 crystals), and five elements' mean surface energies within 21% of measurement; compounds' are untested."}, "notes": ["The surface stress is rough: in our test on one face of a metal, it went from 0.8 to 1.9 N/m with the mesh and the thickness.", "The cut shares one plane's atoms unevenly between the two sides, and a face that ends in a whole plane can have very different values.", "The cut breaks 13.4 Si–Si (2.35 to 2.43 Å) and 1.7 Ga–Si (2.49 to 2.78 Å) bonds per nm², for the two new faces together.", "The slab's two sides differ, so its energy and stress are their means, and any pair of numbers is in the order of the terminations.", "The slab is bare and stoichiometric. A learned potential (PET-OMat) chose its cut and starting positions, from which r²SCAN relaxed it, with its middle held. A reconstruction may have been missed, and no other thickness was tried."], "caution": "Some of these results are doubtful; see the notes after them.", "values": {"mean_surface_energy_J_per_m2": 1.35, "work_function_eV": [4.82, 5.01], "mean_tensile_surface_stress_averaged_over_directions_N_per_m": 0.9, "outer_atoms_move_out_from_slab_middle_A": [{"Si": 0.45}, {"Si": {"least": -0.66, "greatest": 0.06}}]}, "structure": {"cell": {"a": 10.92}, "sites": [["Ga", "1a", 0, 0, 0], ["Si", "4e", 0.1314, 0.1314, 0.1314], ["Si", "4e", 0.2556, 0.2556, 0.2556], ["Si", "4e", 0.625, 0.625, 0.625], ["Si", "4e", 0.7498, 0.7498, 0.7498], ["Si", "6f", 0.2545, 0, 0], ["Si", "6g", 0.2503, 0.5, 0.5], ["Si", "12h", 0.2504, 0.5, 0], ["Si", "12i", 0.1261, 0.1261, 0.6238], ["Si", "12i", 0.3763, 0.3763, 0.1246]], "relaxed_in": "r²SCAN", "starting_structure": "a calculated one from the Open Quantum Materials Database", "slab": {"atoms": 65, "thickness_A": 10.9, "surface_cell": {"a": 10.92, "b": 10.92, "gamma": 90.0}}}, "ground_state": {"method": "r²SCAN", "program": "dft", "energy_above_hull_meV_per_atom": 48, "magnetic_order": "none"}, "notes_on_the_results": {"notes": ["Relaxing forms new Si–Si bonds of 2.33 Å in place of severed ones.", "It moves Ga atoms by up to 1.3 Å, so the values are of a face that has rearranged, and may no longer end as it was cut.", "Another cut of this face gives 1.35 J/m², as the mean of its two sides.", "The remaining notes are on the crystal's structure and ground state.", "The ground state's Fermi level lies about 0.2 eV above a gap of about 0.7 eV, with 1 electron between them for every 65 atoms."]}, "run_times": {"this_property": ["The learned potential PET-OMat, first guess at the structure, which DFT may not use (65 atoms): 7 s on 4 vCPUs (Intel Xeon).", "The learned potential PET-OMat, screening and relaxations of candidate slabs, 6 runs: from 9 s (at most 112 atoms) to 6.9 min (at most 200 atoms, 6 faces) on 16 vCPUs, summing to 13 min.", "r²SCAN relaxation in a fixed cell, 6 runs (cell with vacuum): from 82 s (130 atoms, 9 k-points, 8 steps) to 5.2 min (130 atoms, 12 k-points, 8 steps) on 16 vCPUs, summing to 18 min.", "r²SCAN single point, 5 runs (cell with vacuum): from 61 s (65 atoms, 25 k-points) to 4.0 min (130 atoms, 20 k-points) on 16 vCPUs (Intel Xeon), summing to 9.5 min.", "r²SCAN single point, 4 runs: from 5 s (65 atoms, 150 k-points) to 7 s (65 atoms, 180 k-points) on one H100 GPU, summing to 24 s.", "Together these used 11 vCPU-hours and 24 s of an H100.", "These runs were for 6 cuts of its faces together."]}}